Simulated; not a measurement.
{"formula": "ScCrPt6", "space_group": "P4/mmm", "property": "relaxed structure and formation energy", "method": {"name": "r²SCAN", "program": "our DFT code", "known_error": "On magnetic metals in our tests, it missed measured formation enthalpies by 0.08 eV per atom and volumes by 2% on average. Its competing phases and elements may have used any of our builds. Put on one zero, their energies agreed within 0.13 meV per atom in nine of ten, but about one magnetic run in fifty ended in another state."}, "notes": ["A learned potential took the relaxation's first steps, and DFT finished it. No distortion of lower symmetry was looked for, except any that an order of spins or orbitals brings, so the crystal may be unstable against one.", "The values with spin–orbit coupling rest on a further run, with no atom moved and the spins started along c. All the others leave it out. In our tests on six compounds, our DFT code and VASP differed by 0.01 eV per atom on average in the coupling's effect on the formation energy.", "The hull is built from a list of measured and predicted phases of these elements, in the same method. Most of those were relaxed by a learned potential and then loosely by DFT, which in a few left the potential's cell as it was.", "In our tests the cohesive energies of 22 transition metals missed by 0.4 eV per atom on average, and a compound carries its elements' errors in proportion.", "The states at the Fermi level are averaged over about 0.1 eV.", "A label such as Pt1 counts that element's sites, in the structure's order.", "Our list of phases has no other structure of this formula, so none was compared.", "r²SCAN puts the magnetic metals Cr, Fe and Co too low in energy beside many of their compounds, so one that has been made can seem unstable, most of all where that element is among its competing phases. In our tests, the formation energies of CoSb, Co₂P, Zr₂Co, HfCo₂, FeGe, FeSi and Cr₃Si lay about 0.1 to 0.2 eV per atom above measured ones, but those of Pt's alloys with Cr or Fe (CrPt₃, FePt, FePt₃ and Fe₃Pt) lay about as far below.", "r²SCAN can give a metal moments that are too large, or that the real one lacks, and can choose the wrong order."], "values": {"formation_energy_eV_per_atom": -0.71, "energy_above_hull_meV_per_atom": 17, "cohesive_energy_eV_per_atom": 5.91, "band_gap_eV": 0.0, "states_at_fermi_level_per_eV_per_atom": 1.06, "unenhanced_sommerfeld_coefficient_mJ_per_K2_per_mol_of_atoms": 2.51, "density_g_per_cm3": 17.17, "volume_Å3_per_atom": 15.32, "magnetic_order": "antiferromagnetic", "kind_of_order_is_decided_in_this_method": true, "net_moment_μB_per_formula_unit": 0.0, "formation_energy_with_spin_orbit_eV_per_atom": -0.686, "band_gap_with_spin_orbit_eV": 0.0, "states_at_fermi_level_with_spin_orbit_per_eV_per_atom": 1.02, "dimensions_of_bonding": 3, "is_polar": false, "nearest_neighbours_Å": {"Cr–Pt": 2.77, "Pt–Pt": 2.77, "Sc–Pt": 2.78}, "neighbours": {"Sc": "12 Pt (4 at 2.78 and 8 at 2.82 Å) [cuboctahedron]", "Cr": "12 Pt (8 at 2.77 and 4 at 2.78 Å) [cuboctahedron]", "Pt1": "4 Sc at 2.78 Å and 8 Pt at 2.82 Å [cuboctahedron]", "Pt2": "8 Pt at 2.77 Å and 4 Cr at 2.78 Å [cuboctahedron]", "Pt3": "2 Cr at 2.77 Å, 8 Pt (2 at 2.77, 4 at 2.78 and 2 at 2.82 Å) and 2 Sc at 2.82 Å [cuboctahedron]"}, "shortest_distances_of_other_pairs_Å": {"Sc–Sc": 3.93, "Cr–Cr": 3.93, "Sc–Cr": 3.96}, "lowest_mixture_of_other_formulas": [{"formula": "CrPt3", "space_group": "Pm-3m", "share_of_atoms": 0.5, "formation_energy_eV_per_atom": -0.334, "structure_is_from": "the Materials Project"}, {"formula": "ScPt3", "space_group": "Pm-3m", "share_of_atoms": 0.5, "formation_energy_eV_per_atom": -1.119, "structure_is_from": "the Materials Project"}], "energy_above_that_mixture_meV_per_atom": 17}, "structure": {"cell": {"a": 3.932, "c": 7.928}, "sites": [["Sc", "1a", 0, 0, 0], ["Cr", "1b", 0, 0, 0.5], ["Pt", "1c", 0.5, 0.5, 0], ["Pt", "1d", 0.5, 0.5, 0.5], ["Pt", "4i", 0, 0.5, 0.2542]], "relaxed_in": "r²SCAN", "before_relaxation": {"source": "a calculated one from the Alexandria database", "space_group": "P4/mmm", "cell": {"a": 3.956, "c": 7.966}, "sites": [["Sc", "1a", 0, 0, 0], ["Cr", "1b", 0, 0, 0.5], ["Pt", "1c", 0.5, 0.5, 0], ["Pt", "1d", 0.5, 0.5, 0.5], ["Pt", "4i", 0, 0.5, 0.256]]}}, "notes_on_the_results": {"notes": ["The formation energy is relative to hcp Sc (ferromagnetic in r²SCAN, unlike the real metal; the moments lower that metal by about 40 meV per Sc atom), antiferromagnetic bcc Cr and fcc Pt."]}, "run_times": {"relaxation_and_ground_state": ["The learned potential PET-OMat, first guess at the structure, which DFT may not use (8 atoms): 8 s on 4 vCPUs (AMD EPYC).", "Our DFT code, r²SCAN single point, 9 runs (spin-polarised): from 11 s (8 atoms, 64 k-points) to 42 s (16 atoms, 196 k-points, light settings) on 4 vCPUs (AMD EPYC), summing to 3.4 min.", "Our DFT code, r²SCAN single point, 4 runs (16 atoms, spin-polarised): from 11 s (200 k-points, light settings) to 25 s (392 k-points) on 16 vCPUs (AMD EPYC), summing to 67 s.", "Our DFT code, r²SCAN relaxation, 2 runs (spin-polarised): 13 s (8 atoms, 294 k-points, 5 steps) and 40 s (16 atoms, 392 k-points, 4 steps) on 16 vCPUs (AMD EPYC).", "Our DFT code, r²SCAN single point with band energies (16 atoms, 392 k-points, bands at 111 k-points, spin-polarised): 42 s on 16 vCPUs (AMD EPYC).", "Our DFT code, r²SCAN single point with density of states (16 atoms, 98 k-points, 784-point k-mesh for the density of states, spin-polarised): 26 s on 16 vCPUs (AMD EPYC).", "Our DFT code, r²SCAN+SOC single point with density of states (16 atoms, 98 k-points, 784-point k-mesh for the density of states): 76 s on 16 vCPUs (AMD EPYC).", "Together these used 84 vCPU-minutes."]}}